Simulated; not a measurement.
{"formula": "CsGeCl3", "space_group": "R3m", "property": "relaxed structure and ground state", "method": {"name": "r²SCAN+D4", "program": "dft", "in_general": "The crystal is relaxed with density functional theory in a plane-wave PAW code, using r²SCAN+D4, with spin. That is r²SCAN, a meta-GGA functional, with the D4 correction for dispersion forces. DFT starts from a learned potential's guess (PET-MAD or PET-OMat) where that lies near the starting structure, and from the starting structure too where the guess goes far. A few collinear magnetic orders are tried wherever a moment survives, and the relaxation keeps the starting symmetry unless such an order lowers it. All this is at 0 K, for perfectly ordered crystals, without zero-point energy, spin–orbit coupling or a Hubbard U. D4 adds an attraction between pairs of atoms, whose strength goes by their elements, their numbers of neighbours and their estimated charges, and a term for triples. For many elements the pairs' strength can change abruptly with the number of neighbours, which put steps of up to 40 meV per atom in the energies of their measured crystals as we scaled the cells. Such steps turned up with Be, Na, Mg, K, Ca, Cr, Mn, Fe, Co, Ni, Rb, Sr, Tc, Ru, Pd, In, Sn, Cs, Ba, Eu, Re, Os, Tl and Pb, though seldom with some of them. Smaller ones, of up to about 7 meV per atom, also turned up with some of the other elements, most often Mo and W."}, "notes": ["The dispersion term of r²SCAN+D4 can change abruptly with an atom's number of neighbours. As we scaled measured crystals' cells, this put steps of up to 5 meV per atom in the energies of some with Cs. We didn't check this crystal or its elements' references for such a step. One could make its cell and energy wrong."], "structure": {"cell": {"a": 7.654, "c": 9.425}, "sites": [["Cs", "3a", 0, 0, 0], ["Ge", "3a", 0, 0, 0.4855], ["Cl", "9b", 0.1516, 0.8484, 0.3513]], "relaxed_in": "r²SCAN+D4", "starting_structure": "a calculated one from the Materials Project", "before_relaxation": {"space_group": "R3m", "cell": {"a": 7.694, "c": 9.535}, "sites": [["Cs", "3a", 0, 0, 0], ["Ge", "3a", 0, 0, 0.4829], ["Cl", "9b", 0.1506, 0.8494, 0.351]]}}, "values": {"volume_Å3_per_atom": 31.88, "density_g_per_cm3": 3.25, "formation_energy_eV_per_atom": -1.571, "band_gap_eV": 2.27, "least_direct_gap_eV": 2.27, "magnetic_order": "none"}, "notes_on_the_results": {"notes": ["Relaxed CsGeCl₃: space group R3m, 5 atoms in the primitive cell, 31.88 Å³ per atom, 3.25 g/cm³", "Neighbours: Cs has 12 Cl (3 at 3.83, 6 at 3.84 and 3 at 3.87 Å) [CsCl₁₂ cuboctahedron]. Ge has 6 Cl (3 at 2.37 and 3 at 3.05 Å) [GeCl₃ trigonal pyramid]. Cl has 2 Ge at 2.37 and 3.05 Å (174° apart) and 4 Cs (1 at 3.83, 2 at 3.84 and 1 at 3.87 Å).", "Formation energy: −1.571 eV per atom, from bcc Cs (space group Im-3m), Ge (space group Fd-3m) and Cl₂ molecules.", "Magnetism: no moments survive from a start with parallel spins.", "Band gap (r²SCAN+D4): 2.27 eV, direct, at the zone-boundary point k = (0, 0, 1.5). Here k is in the reciprocal axes of the conventional cell."]}, "run_times": {"this_calculation": ["r²SCAN+D4 single point, 2 runs (5 atoms): 6 s (54 k-points, spin-polarised) and 6 s (256 k-points) on 4 vCPUs (AMD EPYC).", "r²SCAN+D4 relaxation (5 atoms, 54 k-points, 6 steps): 28 s on 4 vCPUs (Intel Xeon).", "r²SCAN+D4 single point with band energies, 2 runs (5 atoms, 54 k-points): 4 s (bands at 17 k-points) and 7 s (bands at 69 k-points) on 4 vCPUs (AMD EPYC).", "Together these used 3.4 vCPU-minutes."]}}